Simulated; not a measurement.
{"formula": "ZrSe2", "space_group": "P-3m1", "property": "point defect", "of": {"defect": "Br on Se's site"}, "method": {"name": "r²SCAN+rVV10 supercell at one k-point, searched from several starting structures in PBEsol, corrected for its size, and set against HSE06's band edges", "program": "VASP 6.6.1, with our DFT code for the band edges and the permittivity, and pydefect 0.10.1 for the correction", "known_error": "Twenty donors' levels were 0.15 eV from measured ones on average, but the seven deeper than 0.1 eV were 0.4 off and the worst 1.4; formation energies were 0.5 eV off for Schottky and Frenkel pairs, nearly all in halides, and a like calculation of neutral oxygen vacancies was 0.8 eV off."}, "notes": ["Charges from +1 to −1 were calculated, in a supercell of 54 atoms whose images lie 11.4 Å apart. There, at one mean-value k-point, away from Γ, VASP relaxed seven defect structures with PBEsol, and then, with r²SCAN+rVV10, the best at each charge that the defect held. A relaxation stops, often at its first step in the second functional, once it is predicted to gain under 4 meV more in the first or 8 meV in the second, and that gain is counted. One that runs out of steps may have up to 50 meV left. The size correction (after Kumagai and Oba) uses a static permittivity of 7 to 58 by axis.", "A DX centre isn't ruled out, since the search has missed that deep state of charge −1 in other such donors. Only the nearest neighbours are listed, so longer bonds may be left out."], "caution": "The crystal's structure or ground state is in some doubt; see the notes after the results.", "values": {"host_band_gap_eV": 0.96, "stable_charges": [1, 0], "further_charges_may_be_stable": true, "transition_levels": [{"charges": "+1/0", "above_valence_band_eV": 0.96, "below_conduction_band_eV": 0.01, "kind": "shallow donor"}], "formation_energy_with_fermi_level_at_valence_band_top_eV": {"+1": -0.77, "0": 0.19}, "formation_energy_with_fermi_level_in_mid_gap_eV": -0.28, "growth_for_these_energies": {"favours_the_defect": "most", "chemical_potentials_from_elements_at_0_K_eV": {"Br": -1.5, "Se": -1.41}, "in_equilibrium_with": ["solid Zr₂Se₃ (structure by analogy)", "solid ZrBr₄ (structure by analogy)"]}}, "structure": {"cell": {"a": 3.788, "c": 6.183}, "sites": [["Zr", "1a", 0, 0, 0], ["Se", "2d", "1/3", "2/3", 0.2537]], "relaxed_in": "r²SCAN+rVV10", "starting_structure": "a calculated one from the Materials Project"}, "ground_state": {"method": "r²SCAN+rVV10", "program": "our DFT code", "energy_above_hull_meV_per_atom": 0, "magnetic_order": "none"}, "notes_on_the_results": {"notes": ["Aligned by the mean electrostatic potential, HSE06's valence-band top lies 0.19 eV below r²SCAN+rVV10's, and its conduction-band bottom 0.18 eV above r²SCAN+rVV10's, whose gap is 0.60 eV with the supercell's settings. Unless it is said below, a deep level stays put while those edges move, so its depth changes by that edge's shift.", "The level (+1/0) is shallow: no deeper state of its electron was found by a search that began in PBEsol, and a hydrogen-like model with a calculated band mass of 0.52 free-electron masses binds it by under 0.01 eV.", "At a charge of +1, it has 3 Zr at 2.85 Å, where Se had 3 Zr at 2.69 Å.", "Br₂ is taken as no richer than at 1000 K and 1 bar, and all else is at 0 K. With the Fermi level less than 0.77 eV above the valence-band top its energy is below zero, so it would form until it had pushed the Fermi level back.", "The remaining notes are on the crystal's structure and ground state.", "At its size, the gap in r²SCAN+rVV10 is typically 20 to 40% too narrow, by our tests, and can be under half the real one."]}, "run_times": {"this_property": ["Our DFT code, r²SCAN single point, 2 runs (3 atoms): 5 s (144 k-points) and 7 s (576 k-points) on 4 vCPUs (Intel Xeon).", "Our DFT code, r²SCAN single point with band energies, 4 runs (3 atoms): from 4 s (320 k-points, bands at 12 k-points) to 9 s (320 k-points, bands at 33 k-points) on 4 vCPUs, summing to 25 s.", "Our DFT code, HSE06 single point with band energies (3 atoms, 240 k-points, bands at 3 k-points): 26 s on 16 vCPUs (AMD EPYC).", "Our DFT code, r²SCAN DFPT Γ-point phonons, permittivity and Born charges with their ground state (3 atoms, 320 k-points, 1,352-point k-mesh for the density and further k-points of its own for the field's response): 45 s on 4 vCPUs (AMD EPYC).", "pydefect, finite-size charge corrections, 7 runs: 2 to 3 s each on 4 vCPUs, summing to 17 s.", "Its runs, timed or not, include those on the perfect crystal, and any on an element, but not those behind its hull of competing phases."]}}